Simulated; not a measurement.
{"property": "migration barrier of a dopant or an impurity", "host": "GaP", "host_structure": "zinc-blende", "guest": "Li", "defect": "interstitial Li", "charge": 1, "unpaired_electrons": 0, "choice_of_charge": "Only this charge was tried. It needn't be the stable one at a given Fermi level.", "definition": "The highest point of the lowest path that was found on which the guest can travel without end in at least one direction, counted from the defect's lowest form (a form is a relaxed local minimum), at a fixed charge and spin. As for diffusion in equilibrium, the path needn't pass through that form, though a guest that starts there has to get out of it first. The guest may take a host atom's site while that atom stays beside it (within 3.3 Å for the lowest form, unless the path has a lower one, and about 4.7 Å on the way, or 0.3 Å more in the larger cell). It leaves out the energy to form the defect, and any trapping at others.", "method": "Plane-wave PAW DFT in our DFT code, on the host's r²SCAN lattice, with the supercell fixed and all atoms free. Forms were relaxed from many starts and joined by climbing-image elastic bands, in r²SCAN at 420 eV, in 64 sites with 2×2×2 k-points. The search then went on from its low forms and hops in 216 sites with one mean-value k-point. In all it took 42 relaxations and 10 bands in r²SCAN. r²SCAN's barrier is from single points on the deciding structures, at 520 eV with 2×2×2 k-points. HSE06's adds to each of those the change from r²SCAN to HSE06 in the 64-site cell, where both relaxed the forms and the bands. HSE06 had no search of its own. The barrier has no spin polarisation. Single points at 420 eV, with the searches' k-points, then tested the lowest form and the highest saddle against r²SCAN's triplet and, if that lay under 2.5 eV above, against a start with opposite spins. Warnings about magnetism can come from those. A charged cell has a uniform background, and no correction, which would nearly cancel in a barrier. There is no zero-point, thermal, spin–orbit or added dispersion term.", "known_errors": "Against measured barriers of interstitials, r²SCAN missed 13 in covalent semiconductors, mostly silicon, by 0.11 eV on average (at worst 0.75 too low); 5 of H, Li and He in TiO₂, SnO₂ and In₂O₃ by 0.42 eV on average (at worst 1.15 too low); and 10 loosely measured ones, most in nitrides, by 0.43 eV on average (at worst 1.15 too low). HSE06 did about as well. None was of a halogen or in HfO₂, ZrO₂ or Al₂O₃, and a measured barrier can include trapping or be along a harder direction. The search can miss a lower form or path. A second one, with other random starts and twice the effort, moved 3 of 97 barriers by over 0.1 eV. VASP, on the same structures, came within 0.02 eV of 18 r²SCAN barriers of closed-shell defects in hosts with a gap, on average, and 0.11 at worst.", "migration_barrier_eV": {"r2SCAN": 0.65, "HSE06": 0.65}, "r2SCAN_barrier_is_for_travel": "in all three dimensions", "directions": {"about": "These are r²SCAN's as relaxed, and those by extent count from form A. Directions and planes are in the conventional cell, and stand for their equivalents, which together may span more dimensions than one path does. All but the lowest had a lighter search, and so are upper bounds.", "r2SCAN_barriers_by_extent_of_travel_eV": {"in all three dimensions": 0.65}}, "path": {"about": "Structures and energies here are r²SCAN's as relaxed, before the final single points, and energies count from form A. A letter stands for all of a form's copies by symmetry, and a hop may be taken either way. Up to five of the lowest forms are listed, with those on the path. Other atoms than those named may lie well off their sites.", "forms": {"A": {"r2SCAN_energy_eV": 0.0, "is": "Li between the sites. Nearest to the guest are 4 P at 2.39 to 2.40 Å and 6 Ga at 2.79 Å."}, "B": {"r2SCAN_energy_eV": 0.23, "is": "Li between the sites. Nearest to the guest are 4 Ga at 2.50 Å and 6 P at 2.71 to 2.72 Å."}}, "hops": [{"hop": 1, "between": ["A", "B"], "largest_moves": "Li by 2.4 Å", "r2SCAN_energies_along_it_eV": [0.0, 0.32, 0.65, 0.53, 0.33, 0.23], "is_the_highest": true}], "a_sequence_of_hops_that_repeats": [1, 1], "at_the_highest_saddle": "Nearest to the guest are 3 P at 2.32 Å and 3 Ga at 2.42 Å."}, "r2SCAN_as_relaxed_by_sites_in_the_supercell_eV": {"64": 0.65, "216": 0.65, "64, for the larger cell's form and saddle": 0.65}, "structures": {"about": "The cells are the host's r²SCAN ones. The atoms are those within 4.5 Å of the guest, in Å from it, as r²SCAN relaxed them. The saddle needn't lie beside the lowest form.", "space_group": "F-43m (216)", "conventional_cell_ang": [[5.451, 0.0, 0.0], [0.0, 5.451, 0.0], [0.0, 0.0, 5.451]], "supercell_ang": [[0.0, -16.353, 0.0], [-16.353, 0.0, 0.0], [0.0, 0.0, -16.353]], "lowest_form": ["Li 0.00 0.00 0.00", "P 1.38 -1.38 -1.38", "P -1.39 -1.38 1.38", "P 1.38 1.39 1.38", "P -1.38 1.39 -1.38", "Ga 0.00 -2.79 0.00", "Ga 0.00 0.00 -2.79", "Ga 2.79 0.00 0.00", "Ga -2.79 0.01 0.00", "Ga 0.00 0.00 2.79", "Ga 0.00 2.79 0.00"], "highest_saddle": ["Li 0.00 0.00 0.00", "P 2.11 0.67 0.67", "P -0.67 -2.11 0.67", "P -0.67 0.67 -2.11", "Ga -2.16 -0.78 -0.78", "Ga 0.78 2.16 -0.78", "Ga 0.78 -0.78 2.16", "Ga -2.00 2.00 2.00", "P -0.64 0.64 3.39", "P -3.39 0.64 0.64", "P -0.64 3.39 0.64", "P 2.07 -2.07 -2.07", "Ga 3.45 -0.71 -0.72", "Ga 0.71 -3.45 -0.72", "Ga 0.71 -0.71 -3.46"]}, "warnings_in_any_run_including_those_set_aside": {"cutoff_below_recommended": "The cutoff of 420 eV is below the recommended 500 eV.", "neb_end_point": "The first end point is at least 0.224 eV higher than another geometry on the same side of the energy maximum, so the barrier from this end point is underestimated.", "lost_moment": "An atom or the cell lost its initial magnetic moment."}, "run_times": ["a first look at one charge, with several r²SCAN relaxations side by side, in our DFT code (65 atoms): 329 s on 16 vCPUs (AMD EPYC).", "a stretch of the search, which is many r²SCAN relaxations and elastic bands, in our DFT code, 2 runs (65 to 217 atoms): 1,626 to 2,188 s each on 16 vCPUs (AMD EPYC, Intel Xeon).", "r²SCAN single point, in our DFT code, 2 runs (65 atoms): 45 to 58 s each on 16 vCPUs (AMD EPYC).", "r²SCAN single point, at the higher cutoff and on the finer mesh, in our DFT code, 2 runs (217 atoms): 311 to 329 s each on 16 vCPUs (AMD EPYC).", "relaxations in r²SCAN and then in HSE06, in our DFT code (65 atoms): 148 s on 16 vCPUs (AMD EPYC).", "elastic bands in r²SCAN and then in HSE06, with their ends' relaxations, in our DFT code (65 atoms): 814 s on 16 vCPUs (Intel Xeon).", "HSE06 single point, in our DFT code (65 atoms): 130 s on 16 vCPUs (AMD EPYC).", "r²SCAN single points that test a closed shell against spin-polarised states, in our DFT code (217 atoms): 638 s on 16 vCPUs (AMD EPYC).", "r²SCAN and HSE06 single points that test a closed shell against spin-polarised states, in our DFT code, 2 runs (65 atoms): 828 to 995 s each on 16 vCPUs (AMD EPYC)."]}